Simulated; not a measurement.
{"material": "amorphous Ge₄₇Se₃₀Te₂₃", "nominal_atomic_percent": {"Ge": 47.0, "Se": 30.0, "Te": 23.0}, "how_its_cells_were_made": "A learned potential (a NEP) cooled 6 melts of about 100 atoms (starting temperature 1200 K) at 0.7 K/ps, under 0.3 GPa, and another, PET-MAD, annealed them. VASP, in r²SCAN+rVV10 without spin, then relaxed each glass's atoms and volume at 0 K. The melts were cooled under a load, which was chosen to bring six trial glasses near their measured densities. So fast a quench leaves more disorder than a real glass has, and the composition may really crystallise or unmix.", "cell": "Number 2 of 6. One cell's values scatter about the glass's.", "atoms_in_the_cell": {"Ge": 47, "Se": 30, "Te": 23}, "structure": {"method": "A learned potential's quench, last relaxed in r²SCAN+rVV10 by our DFT code.", "cubic_cell_side_angstrom": 14.121, "positions_angstrom": {"Ge": [[4.72, 9.2, 9.85], [13.91, 6.57, 10.47], [4.77, 10.6, 5.33], [13.35, 14.04, 6.24], [12.56, 4.49, 4.61], [1.86, 2.54, 4.94], [7.12, 6.24, 8.22], [6.8, 2.2, 13.87], [11.47, 4.74, 0.55], [9.39, 10.44, 6.75], [5.38, 6.49, 2.54], [0.55, 10.36, 13.39], [2.18, 9.59, 10.36], [11.66, 1.41, 11.41], [4.9, 3.32, 0.87], [7.11, 11.91, 9.71], [13.53, 7.37, 0.19], [6.87, 9.3, 4.63], [1.54, 9.6, 4.21], [10.36, 0.01, 0.53], [6.66, 6.47, 12.46], [8.34, 1.21, 1.49], [10.96, 7.7, 8.82], [0.21, 2.48, 10.13], [10.33, 8.85, 3.41], [4.16, 1.01, 3.34], [3.07, 0.85, 12.62], [8.62, 6.6, 4.58], [8.47, 8.22, 1.73], [7.48, 10.84, 11.93], [5.92, 2.31, 10.19], [2.29, 2.28, 8.77], [9.86, 8.7, 13.75], [11.87, 12.24, 1.39], [5.56, 12.38, 0.61], [0.08, 12.87, 10.23], [13.48, 4.39, 11.51], [12.84, 8.84, 10.2], [1.66, 5.97, 4.09], [11.62, 12.31, 3.91], [7.49, 2.38, 6.74], [8.62, 13.33, 8.4], [11.33, 2.34, 3.54], [5.32, 12.66, 6.71], [1.12, 5.33, 7.01], [2.16, 13.0, 5.62], [10.27, 4.29, 8.93]], "Se": [[1.72, 13.97, 8.64], [9.98, 14.1, 12.25], [0.05, 3.19, 6.63], [2.95, 1.99, 0.7], [12.59, 10.33, 12.01], [6.03, 3.88, 8.18], [4.16, 0.54, 5.95], [6.23, 7.01, 5.26], [14.0, 0.85, 12.0], [3.17, 5.22, 5.8], [9.33, 9.42, 11.53], [11.05, 0.31, 4.98], [0.64, 3.96, 3.19], [11.33, 6.91, 12.99], [0.68, 0.41, 4.2], [10.68, 8.38, 6.56], [1.98, 11.69, 11.62], [0.38, 9.78, 8.7], [8.97, 2.73, 3.18], [1.73, 6.01, 9.15], [9.49, 11.19, 4.25], [9.18, 6.44, 9.91], [11.17, 3.75, 11.84], [12.27, 5.73, 8.37], [11.51, 9.82, 1.27], [14.11, 6.9, 5.58], [14.0, 12.55, 0.51], [7.61, 13.17, 6.24], [8.64, 1.49, 8.88], [8.06, 5.9, 2.05]], "Te": [[4.72, 12.83, 9.28], [5.1, 6.55, 10.15], [8.15, 11.77, 0.11], [4.53, 5.74, 14.0], [5.26, 3.53, 3.44], [12.17, 1.59, 8.88], [5.25, 9.65, 12.46], [6.99, 9.75, 8.17], [13.39, 11.32, 5.52], [5.76, 0.12, 12.63], [0.08, 4.67, 14.0], [2.94, 9.26, 6.54], [12.15, 6.51, 2.61], [2.53, 7.61, 2.37], [3.46, 3.12, 11.23], [10.91, 12.12, 8.17], [3.26, 11.66, 3.4], [7.56, 3.8, 11.93], [6.57, 13.78, 2.73], [6.01, 9.19, 1.98], [9.37, 4.39, 6.19], [1.67, 7.67, 12.16], [12.32, 1.66, 1.23]]}}, "density": {"method": "The volume that VASP's r²SCAN+rVV10 gave after the learned potential's quench.", "known_error": "It was about 4% under the measured density in 32 chalcogenide glasses and films.", "g_per_cm3": 5.14}, "thermal_conductivity": {"method": "Calculated by the harmonic theory of Allen and Feldman, in r²SCAN+rVV10 without spin, by our plane-wave PAW DFT code. That relaxed the cell's atoms again at its volume, to 0.003 eV/Å, and found its force constants by perturbation theory, at 300 eV and Γ. They were interpolated to 4×4×4 wavevectors, with the long-ranged forces of the Born charges. A mode's diffusivity sums its couplings to the others by the heat flux, and we gave that sum's delta function a Gaussian's standard deviation of 0.38 meV, which is four spacings of the lower half of the modes. The modes have Bose–Einstein statistics, and the structure is frozen at every temperature. Anharmonicity, the long free paths of sound waves, any electrons' heat and a film's interfaces are left out.", "known_error": "It usually reads low, and it failed its check on changes. For about 35 chalcogenide glasses and films at room temperature, it gave a median of about 0.75 of the measured value, and 0.6 to 1.15 for eight in ten. Most bulk selenides read about 0.7, as did Ge₂Sb₂Te₅, the best-measured film, while one laboratory's films and two Te-rich glasses mostly read high. It followed the changes among bulk Ge–Ga–Se glasses, but among like tellurides it did worse than assuming none. Other temperatures are unchecked, and many such glasses soften or crystallise below 600 K.", "at_300_k_w_per_m_k": 0.176, "along_x_y_and_z_at_300_k_w_per_m_k": [0.158, 0.197, 0.173], "by_temperature_w_per_m_k": {"100 K": 0.159, "150 K": 0.169, "200 K": 0.173, "250 K": 0.175, "300 K": 0.176, "400 K": 0.177, "500 K": 0.178, "600 K": 0.178}}, "dielectric_response": {"method": "Perturbation theory in r²SCAN+rVV10 by our DFT code, on one shifted k-point, with the ions' part from the harmonic modes at Γ. One soft mode can dominate that part in a cell.", "known_error": "These weren't checked against measurements, and defect levels in a quenched cell's gap can inflate them. In 99 chalcogenide cells the electronic constant was a median 6% above that of a method in VASP, and the static one 9%. In this cell, the program warned that the k-points may be too few for this response.", "electronic_dielectric_constant": 14.1, "static_dielectric_constant": 28.8, "mean_born_charges_e": {"Ge": 2.27, "Se": -2.12, "Te": -1.87}}, "run_times": ["r²SCAN+rVV10 relaxation, perturbation theory with a field and Allen–Feldman sums in our DFT code (100 atoms): 1,055 s on 16 vCPUs (Intel Xeon)."]}